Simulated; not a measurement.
{"material": "Hf2Ni2Sn", "structure_type": "space group P4/mbm", "space_group": "P4/mbm (127)", "method": "Plane-wave PAW DFT, on a perfect, fully ordered crystal. r²SCAN, PBEsol and RPBE each relaxed it at 0 K within its space group, and searched its primitive cell for a lower electronic or magnetic state. Each keeps its own lattice. The main method is r²SCAN, whose lattice and moments any further method takes, with no such search. Spin–orbit coupling is left out unless it's named. The linearised Boltzmann equation was solved with harmonic phonons and their couplings from density-functional perturbation theory. It leaves out thermal expansion, anharmonicity, defects, and scattering by other electrons or by spins. A mean resistivity is that of the mean conductivity. A mean free path is the Fermi surface's ρλ over the resistivity, unless it's weighted by the current.", "lab_check": "This method missed its lab check. At room temperature the main method differed from the measured phonon-limited resistivities of 10 compounds by a factor of 1.6 on average (7 too low). Studies of one compound can differ by 70%. It differed from 16 less certain values, most of which include defects' resistance, by a factor of 1.9 on average (15 too low).", "conventional_cell_by_method": {"r²SCAN": {"a_A": 7.0242, "c_A": 3.3774}, "PBEsol": {"a_A": 6.9901, "c_A": 3.3554}, "RPBE": {"a_A": 7.1416, "c_A": 3.4308}}, "primitive_cell_in_r²SCAN": {"vectors_A": [[7.0242, 0.0, 0.0], [0.0, 7.0242, 0.0], [0.0, 0.0, 3.3774]], "fractional_sites": [["Hf", 0.166, 0.666, 0.0], ["Hf", 0.834, 0.334, 0.0], ["Hf", 0.334, 0.166, 0.0], ["Hf", 0.666, 0.834, 0.0], ["Ni", 0.3741, 0.8741, 0.5], ["Ni", 0.6259, 0.1259, 0.5], ["Ni", 0.1259, 0.3741, 0.5], ["Ni", 0.8741, 0.6259, 0.5], ["Sn", 0.0, 0.0, 0.5], ["Sn", 0.5, 0.5, 0.5]]}, "doubts": ["Some of these results are doubtful; see the notes after them."], "no_result_at_295_K": {"r²SCAN": "Its harmonic phonons have imaginary modes, of up to 8.9i meV, beside which the resistivity has no converged value. With any such modes left out, the bulk's mean came to 41.6 µΩ cm at 295 K, which may be far off.", "PBEsol": "Its harmonic phonons have imaginary modes, of up to 8.3i meV, beside which the resistivity has no converged value. With any such modes left out, the bulk's mean came to 38.8 µΩ cm at 295 K, which may be far off.", "RPBE": "Its harmonic phonons have imaginary modes, of up to 7.6i meV, beside which the resistivity has no converged value. With any such modes left out, the bulk's mean came to 40.7 µΩ cm at 295 K, which may be far off.", "r²SCAN with spin–orbit coupling": "Its harmonic phonons have imaginary modes, of up to 8.9i meV, beside which the resistivity has no converged value. With any such modes left out, the bulk's mean came to 43.5 µΩ cm at 295 K, which may be far off."}, "no_result_at_373_K": {"r²SCAN": "Its harmonic phonons have imaginary modes, of up to 8.9i meV, beside which the resistivity has no converged value. With any such modes left out, the bulk's mean came to 53.1 µΩ cm at 373 K, which may be far off.", "PBEsol": "Its harmonic phonons have imaginary modes, of up to 8.2i meV, beside which the resistivity has no converged value. With any such modes left out, the bulk's mean came to 49.6 µΩ cm at 373 K, which may be far off.", "RPBE": "Its harmonic phonons have imaginary modes, of up to 7.5i meV, beside which the resistivity has no converged value. With any such modes left out, the bulk's mean came to 51.5 µΩ cm at 373 K, which may be far off.", "r²SCAN with spin–orbit coupling": "Its harmonic phonons have imaginary modes, of up to 8.9i meV, beside which the resistivity has no converged value. With any such modes left out, the bulk's mean came to 55 µΩ cm at 373 K, which may be far off."}, "no_result_at_673_K": {"r²SCAN": "Its harmonic phonons have imaginary modes, of up to 8.9i meV, beside which the resistivity has no converged value. With any such modes left out, the bulk's mean came to 93.5 µΩ cm at 673 K, which may be far off.", "PBEsol": "Its harmonic phonons have imaginary modes, of up to 8.2i meV, beside which the resistivity has no converged value. With any such modes left out, the bulk's mean came to 88 µΩ cm at 673 K, which may be far off.", "RPBE": "Its harmonic phonons have imaginary modes, of up to 7.5i meV, beside which the resistivity has no converged value. With any such modes left out, the bulk's mean came to 93 µΩ cm at 673 K, which may be far off.", "r²SCAN with spin–orbit coupling": "Its harmonic phonons have imaginary modes, of up to 8.9i meV, beside which the resistivity has no converged value. With any such modes left out, the bulk's mean came to 96.6 µΩ cm at 673 K, which may be far off."}, "notes_on_the_results": {"doubts": ["In r²SCAN, PBEsol, RPBE and r²SCAN with spin–orbit coupling the program warned that its phonons hadn't converged with their meshes.", "Its lattice has imaginary harmonic phonons at 295 K in r²SCAN, PBEsol, RPBE and r²SCAN with spin–orbit coupling, of up to 8.9i meV. Whether the real crystal keeps this structure wasn't calculated."]}, "run_times": ["r²SCAN relaxation of the crystal, with a search for lower electronic states, in the DFT code (10 atoms): 123 s on 32 vCPUs (AMD EPYC).", "PBEsol relaxation of the crystal, with a search for lower electronic states, in the DFT code (10 atoms): 130 s on 32 vCPUs (Intel Xeon).", "RPBE relaxation of the crystal, with a search for lower electronic states, in the DFT code (10 atoms): 97 s on 32 vCPUs (Intel Xeon).", "r²SCAN phonons and phonon-limited resistivity, in the DFT code, 2 runs (10 atoms): 9,881 to 14,193 s each on 32 vCPUs (Intel Xeon).", "PBEsol phonons and phonon-limited resistivity, in the DFT code, 2 runs (10 atoms): 10,744 to 21,405 s each on 32 vCPUs (Intel Xeon).", "RPBE phonons and phonon-limited resistivity, in the DFT code, 2 runs (10 atoms): 221 to 274 s each on one H100.", "r²SCAN with spin–orbit coupling phonons and phonon-limited resistivity, in the DFT code, 2 runs (10 atoms): 1,178 to 1,817 s each on one H100.", "r²SCAN phonons and phonon-limited resistivity, in the DFT code (10 atoms): 789 s on one H100."]}